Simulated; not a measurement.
{"film": "amorphous In–Sn oxide (In:Sn = 5:1)", "defect": "one added H", "series": "Added H atoms in amorphous In–Sn oxide (In:Sn = 5:1), from site to site", "method": "Plane-wave PAW DFT in our DFT code, at the one k-point (¼, ¼, ¼) and at the film's own fixed lattice. r²SCAN found the structures, with the middle of a smooth cutoff at 330 eV in the searches and then at 540 eV. HSE06, DD-PBE0 and HISS are single points at those structures, at 510 eV. DD-PBE0 has 1/ε∞ = 0.242 of exact exchange, by the film's calculated ε∞, and HISS is a double range-separated hybrid. An even number of electrons was relaxed without spin, and then tested for a lower magnetic state in r²SCAN, but in the hybrids only at saddles with a narrow gap. \"HSE06, relaxed\" is no single point, but has each structure converged again in HSE06. At each charge DFT relaxed starting structures about the site, and for a full shell that stayed there a learned potential proposed more. The lowest form at the site was taken, which needn't be the lowest in the cell. Where hops were searched, it then settled, step by step, into any lower minimum that it reaches with its electrons kept, either over less than 0.2 eV or, if that minimum is no hop away, by a way no higher than its lowest hop. Values are for the settled form unless they say otherwise. H was searched throughout one sphere, of radius 3.5 Å about an O, so its forms lie at different places. At +1 it's a hydroxyl. At −1 it was searched as H⁻ on metal, and separately as a hydroxyl beside two electrons that metals trap within 4.2 Å of the H, and a level takes the lower of those in each method unless it says otherwise. That second search mostly began by drawing two metals together as the O between them made way, or by making room for a lone pair on any Sn, Sb or Ge. It had no learned potential, hops or settling, so how fast its form arises is unknown, and charge 0 wasn't started from it. A formation energy has the Fermi level at the conduction edge, counts O from ½O₂ and H from ½H₂ at rest, and has Kumagai and Oba's correction for a charge's images. A level (q/q′) is the Fermi level at which those charges tie. Levels are counted from the same method's conduction edge in the perfect cell, with its atoms at rest, so a negative one is in the gap and a positive one in the band. That edge is at Γ, from a 2×2×2 mesh. Electrons that spread over more than a quarter of the atoms are the band's, and give no value. Atoms' shares and charges, lengths and harmonic wavenumbers are r²SCAN's. A free energy adds the ideal gas and three modes for each atom that comes or goes, and no other change in the film's vibrations or edges. To see whether the glass itself had relaxed, each full shell's form was undone, with any missing O put back in the best of up to 25 holes. A form one hop away wasn't, and may include such a gain. It's the end of one of the lowest few hops, and others may end lower. A metal counts as bonded to O and to H within 2.65 and 2.45 Å for In and 2.6 and 2.35 Å for Sn. A bond to O is broken or made if it passes that by 0.15 Å on both sides. Coordinates are in Å from the O, the vacant site, the H or the middle of two H.", "film's_making": "The film is modelled by 6 cubic and periodic cells of 155 atoms, with no surface and no hydrogen of their own. They're fully oxidised (In at +3, Sn at +4), so no cation dopes them, and they have no carriers. A learned potential cooled each from a melt, at 30 K/ps from 1,900 to 700 K, at no pressure. Its cations began mixed at random, and cells so small can't show whether they would separate. 3 more of this film's cells were dropped for beginning to crystallise. r²SCAN relaxed the cells to zero pressure, though a cube keeps a shear stress, mostly of 1 to 2 GPa, and aged them: it put a vacancy (neutral, and +2) or a proton at each O, or a hydride beside each metal atom, relaxed, undid that and relaxed again, and kept forms that were over 0.04 eV lower with no O–O or metal–metal bond. A wider search can still find lower ones. A sputtered or ALD film isn't made so, and its structure may differ.", "known_errors": "A random sample of defects was repeated, across some tens of amorphous oxides of In or Sn with various other cations. At the same structures, 34 r²SCAN levels differed in VASP by 0.03 eV, and 70 formation energies by 0.05 (root mean squares; 2 and 4% of the gap). From each method's conduction edge, 136 levels lay on average 0.53 eV higher in r²SCAN than in the RPA with G₀W₀'s edge, and 0.38 higher in HSE06 (20 and 14% of G₀W₀'s gap). DD-PBE0's and HISS's differed from the RPA's by 2 and 4% of it (root mean squares), though their gaps are 19 and 23% wider. None of those was a one-electron level, or that of a hydroxyl's own search. At 16 sites in ten oxides with other cations than In, Ga and Zn, about 50% more starts were added to r²SCAN's search for a hydroxyl at −1. Fourteen kept their energy within 0.05 eV. One came out 0.09 eV higher, and one 0.74 lower, which lowers its level by about a third of r²SCAN's gap. The following tests are of the same methods in amorphous In–Ga–Zn oxides. At 34 sites r²SCAN's search was repeated with twice the effort and another seed. Of their 60 forms, 49 kept their energy within 0.05 eV. Seven came out lower, by up to 0.4 eV (about 30% of r²SCAN's gap), and four higher, by up to 0.75. Forms in five compositions were relaxed again in cells eight times as large, in r²SCAN at the lower cutoff and with no new search. Some bare vacancies then gave their electrons to the band, and fell by 0.4 to 1.5 eV (30% of r²SCAN's gap or more), so the small cell can hold forms that a film wouldn't. They were all three neutral ones whose filled level lay within 0.3 eV of the conduction edge, three of 13 from there to 0.7, and seven of nine at +1 within 0.6, but none of 13 deeper forms. With electrons kept at the defect, 39 levels moved by 0.05 eV (root mean square; 4% of that gap), and 81 formation energies by 0.06, but 20 others, in which more than five atoms move over 0.5 Å, by 0.18 (15%). Those tests were made before the hydroxyl was searched at −1. With about twice the starts its energy stayed within 0.05 eV at 17 of 24 sites, fell at six, by up to 0.3 eV (about 25% of r²SCAN's gap), and rose at one, by 0.4. A site then also starts from the whole cell's other minima, which lowered about one in eight, by a median of 0.3 eV and up to 1.2. Others may be missed by as much. In cells eight times as large, 20 forms with two electrons trapped beside one H were relaxed again too. Five of the nine whose filled level lay over r²SCAN's conduction edge or within 0.3 eV of it gave them to the band, but none of 11 deeper ones. With their electrons kept, their levels moved by 0.05 eV (root mean square; 3% of r²SCAN's gap). With the hydroxyl, 13 r²SCAN levels differed in VASP by 0.02 eV (2% of the gap), and 11 lay on average 0.57 eV over the RPA's, HSE06's 0.36 over, DD-PBE0's 0.04 under and HISS's 0.06 over (19, 12, 1 and 2% of G₀W₀'s gap). The correction for images puts its whole charge at the H, which by a model of two point charges lowers its level by about 0.02 eV.", "lab_check": "Nothing that this method gives for defects in this film has been checked against measurements. Against six measured amorphous oxides with Sn or Mg, HSE06's gaps were on average 31% too narrow, and HISS's and DD-PBE0's 12 and 15% off (root mean squares). What follows is of the same method in oxides of In, Ga and Zn alone. We found no measured thermodynamic level or formation energy of this defect in an amorphous film, so those and their trends with composition are unchecked. r²SCAN and HSE06 make H a shallow donor in crystalline ZnO, In₂O₃ and β-Ga₂O₃, as H or muonium is observed to be, while DD-PBE0 and HISS put its (+1/−1) level 0.3 eV under β-Ga₂O₃'s conduction edge. In dense amorphous InGaZnO₄ each method makes the lowest H⁺ stabler than the lowest H⁻ up to the conduction edge, in all eight cells, and in HSE06 no neutral atom was stable at any of 58 sites, as measured carriers and muons imply. A hydroxyl beside two trapped electrons, which was searched after that check, is stabler than the cell's lowest H⁺ at the edge in one of them in DD-PBE0 and HISS, and in none in r²SCAN or HSE06. With no bar set, H⁻'s filled level there (at the 50 or so sites where it stood out from the valence band) was on average 27% shallower in HSE06 than a measured state that grows with H but may be OH's, and 3 to 6% deeper in HISS and DD-PBE0. Five of hydrogen's harmonic wavenumbers in crystalline ZnO and In₂O₃ were 5.3% from measured ones in r²SCAN (root mean square, with the stretches' anharmonicity taken out), which just misses our bar of 5%. HSE06's gap of amorphous InGaZnO₄ is 21% under measured ones, and DD-PBE0's and HISS's are 8 to 9% over.", "cell": {"atoms": "In50 Sn10 O95", "side_Å": 12.69, "film's_density_g/cm³": 6.92}, "site": "cell 3, site 115, an O that was chosen at random, apart from its cell's others", "cell's_gap_eV": {"r²SCAN": 0.88, "HSE06": 1.86, "DD-PBE0": 2.47, "HISS": 2.81, "HSE06, relaxed": 1.95}, "calculated_static_permittivity_in_the_correction": 17.0, "charges": [{"charge": "+1", "starting_structures": "58, of which 11 went to another place or bonding", "hydrogen_is": "a hydroxyl", "hydrogen": [{"nearest_O_Å": 0.975, "next_O_Å": 1.88, "between_those_O_Å": 2.75, "nearest_O's_metals": "In at 2.17 Å (6 O), In at 2.25 Å (6 O), In at 2.35 Å (6 O)", "Bader_charge_e": 0.6}], "from_the_chosen_site_Å": 3.41, "film's_change": {"furthest_move": "O by 0.46 Å", "bonds_broken": "1 In–O", "bonds_made": "1 In–O"}, "atoms_within_3.5_Å_xyz": "H 0.00 0.00 0.00; O -0.45 -0.24 -0.83; O 0.62 1.37 1.13; O 2.19 -0.85 -0.52; In -1.33 1.88 0.99; In 0.83 -1.75 -1.90; O -1.69 0.11 2.23; In 2.27 1.72 -0.07; In -0.41 1.41 -2.50; In -2.37 -1.19 -1.22; O -1.73 2.27 -1.01; O -1.79 -2.49 0.43; O 1.54 1.89 -2.04; In 2.38 -1.60 1.57; In -1.10 -2.01 2.45; O 0.49 -0.35 -3.45", "H's_wavenumbers_cm⁻¹": [3493, 942, 776], "formation_energy_eV": {"r²SCAN": -1.62, "HSE06": -1.54, "DD-PBE0": -1.27, "HISS": -1.26, "HSE06, relaxed": -1.48}, "of_which_the_images'_correction_in_r²SCAN_eV": 0.08}, {"charge": "0", "searched_without": "any start from the hydroxyl beside trapped electrons, which with one electron may be a form too, and the lowest", "starting_structures": "2, of which 2 gave electrons to the conduction band", "no_form": "r²SCAN found none here, and the hybrids weren't tried."}, {"charge": "−1", "searched_as": "H⁻ on metal", "starting_structures": "44, of which 5 went to another place or bonding and 22 gave electrons to the conduction band", "hydrogen_is": "H on metal", "hydrogen": [{"nearest_O_Å": 2.335, "its_metals": "In at 1.87 Å (5 O), In at 1.95 Å (6 O)", "Bader_charge_e": -0.43}], "from_the_chosen_site_Å": 2.75, "film's_change": {"furthest_move": "O by 0.49 Å"}, "atoms_within_3.5_Å_xyz": "H 0.00 0.00 0.00; In -1.67 0.51 0.69; In 1.53 0.83 0.88; O 0.05 -0.35 -2.31; O 2.02 -1.22 -0.11; O -0.23 1.49 1.99; O -1.45 -1.67 1.16; In 0.56 -2.23 1.10; O -1.84 1.67 -1.15; O 1.54 2.04 -1.01; In -0.13 1.68 -2.40; O 1.29 -0.80 2.61; In 1.87 -1.37 -2.25; In -1.45 -1.83 -2.55", "H's_wavenumbers_cm⁻¹": [1425, 1080, 710], "highest_filled_Kohn–Sham_level_with_over_8%_on_H,_where_near_or_over_the_valence_edge_eV": {"r²SCAN": -0.42, "HSE06": -1.15, "DD-PBE0": -1.76, "HISS": -1.89, "HSE06, relaxed": -1.24}, "formation_energy_eV": {"r²SCAN": 2.11, "HSE06": 1.96, "DD-PBE0": 1.68, "HISS": 1.52, "HSE06, relaxed": 1.93}, "of_which_the_images'_correction_in_r²SCAN_eV": 0.08, "a_lower_form_one_hop_away": {"hop": "H moves among the metals", "barrier_in_r²SCAN_eV": 0.4, "formation_energy_eV": {"r²SCAN": 1.79, "HSE06": 1.68, "DD-PBE0": 1.4, "HISS": 1.3, "HSE06, relaxed": 1.63}}, "to_add_for_a_free_energy_eV": {"for its H, against 0.05 bar of H₂": {"100 °C": 0.32}}}, {"charge": "−1", "searched_as": "a hydroxyl beside two trapped electrons", "starting_structures": "96, of which 74 gave electrons to the conduction band, 8 trapped their charge elsewhere in the film and 1 went to another place or bonding", "hydrogen_is": "a hydroxyl", "hydrogen": [{"nearest_O_Å": 0.988, "next_O_Å": 1.72, "between_those_O_Å": 2.64, "nearest_O's_metals": "In at 2.19 Å (6 O), In at 2.23 Å (5 O), In at 2.38 Å (6 O)", "Bader_charge_e": 0.62}], "trapped_electrons": {"of_the_highest_filled_level": "In with 4 O has 23% (and gains 0.64 e), In with 4 O has 15% (and gains 0.47 e)", "closest_of_those_metals": "In–In at 2.83 Å, against 3.24 in the perfect film"}, "from_the_chosen_site_Å": 3.4, "film's_change": {"furthest_move": "O by 2.41 Å", "move_over_0.5_Å": "8 O and 2 In", "bonds_broken": "9 In–O", "bonds_made": "10 In–O"}, "atoms_within_3.5_Å_xyz": "H 0.00 0.00 0.00; O -0.43 -0.36 -0.81; O 0.49 1.28 1.03; In -1.45 1.89 0.80; O 2.22 -1.46 -0.48; In -0.41 1.06 -2.54; O -1.76 0.06 2.20; In 2.15 1.84 -0.17; In 0.81 -2.07 -1.90; In -2.38 -1.31 -1.12; O 0.62 2.51 -1.60; O -1.73 -2.55 0.53; In -0.92 -1.90 2.44; O 2.91 0.71 1.66; In 2.39 -1.92 1.59; O 1.21 -0.92 3.12", "H's_wavenumbers_cm⁻¹": [3215, 996, 928], "trapped_electrons'_Kohn–Sham_level_eV": {"r²SCAN": -0.5, "HSE06": -1.04, "DD-PBE0": -1.63, "HISS": -1.58, "HSE06, relaxed": -1.13}, "formation_energy_eV": {"r²SCAN": 1.51, "HSE06": 1.21, "DD-PBE0": 0.94, "HISS": 0.81, "HSE06, relaxed": 1.14}, "of_which_the_images'_correction_in_r²SCAN_eV": -0.03, "relaxed_at_+1,_in_r²SCAN_at_the_lower_cutoff": {"over_the_form_given_at_+1_eV": 2.65, "film's_furthest_atom_from_its_first_place_Å": 2.21}}], "level_(+1/−1)_from_the_conduction_edge_eV": {"r²SCAN": 1.57, "HSE06": 1.38, "DD-PBE0": 1.1, "HISS": 1.03, "HSE06, relaxed": 1.31}, "that_level_with_each_form_at_−1_eV": {"searched as H⁻ on metal": {"r²SCAN": 1.86, "HSE06": 1.75, "DD-PBE0": 1.48, "HISS": 1.39, "HSE06, relaxed": 1.71}, "searched as a hydroxyl beside two trapped electrons": {"r²SCAN": 1.57, "HSE06": 1.38, "DD-PBE0": 1.1, "HISS": 1.03, "HSE06, relaxed": 1.31}}, "that_level_with_the_lower_forms_one_hop_away_eV": {"r²SCAN": 1.57, "HSE06": 1.38, "DD-PBE0": 1.1, "HISS": 1.03, "HSE06, relaxed": 1.31}, "stable_charge_at_the_conduction_edge,_before_any_hop": {"r²SCAN": "+1", "HSE06": "+1", "DD-PBE0": "+1", "HISS": "+1", "HSE06, relaxed": "+1"}, "those_methods_agree_on_it": true, "notes": ["In the second form at −1, the film doesn't go back once the defect is undone, but in r²SCAN stays 1.02 eV over where it began."], "note_on_the_runs": "A run of rough relaxations has up to four, with the time of all and the steps of the longest.", "run_times": ["rough r²SCAN relaxations of a search, in our DFT code, 59 runs (155 to 156 atoms): 82 to 2,717 s each on 4 vCPUs (AMD EPYC, AMD EPYC 9755, Intel Xeon).", "relaxations with a learned potential, and not DFT, 2 runs (156 atoms): 4 to 9 s each on one shared H100.", "r²SCAN relaxation and single point, in our DFT code, 5 runs (155 to 156 atoms): 224 to 876 s each on 8 vCPUs (AMD EPYC, AMD EPYC 9755, Intel Xeon).", "single points in HSE06, DD-PBE0, HISS, with the search for lower states, in our DFT code, 4 runs (155 to 156 atoms): 35 to 41 s each on one H100.", "HSE06 relaxation and single point, in our DFT code, 4 runs (155 to 156 atoms): 20 to 29 s each on one H100.", "r²SCAN force constants by finite differences, in our DFT code, 3 runs (156 atoms): 182 to 896 s each on 8 vCPUs (AMD EPYC, Intel Xeon).", "the molecule H₂ in each method, in our DFT code (2 atoms): 97 s on 8 vCPUs (AMD EPYC).", "single points in r²SCAN, HSE06, DD-PBE0, HISS, with the search for lower states, in our DFT code (155 atoms): 120 s on one H100.", "single points in HSE06, with the search for lower states, in our DFT code (155 atoms): 1,050 s on 32 vCPUs (AMD EPYC 9755)."]}